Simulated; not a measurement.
{"formula": "La13Au2", "space_group": "P-1", "property": "Mössbauer parameters", "of": {"nucleus": "197Au"}, "method": {"name": "r²SCAN", "program": "dft", "known_error": "Those of linear gold(I) were 11 to 38% too small, and those of square-planar gold(III) up to 1.9 mm/s off, most of all where the measured one is near zero. These runs use the DFT code's usual PAW data, as the ground state did."}, "notes": ["The hyperfine field rests on the calculated magnetic order, leaves out its orbital and dipolar parts, which can be as large, and isn't given as a value. It has hardly been tested at this nucleus, and may be several times off.", "Spin–orbit coupling is left out, which can move the gradients at and beside Au. In our tests it moved some heavy elements' by next to nothing, and Bi's in Bi₂Se₃ by over half.", "The gradients are those of the magnetic state, whose order, uneven filling of the orbitals or slight distortion can give a site a gradient or an asymmetry that the structure's symmetry forbids.", "The line was fitted to shifts from −1.47 to +2.45 mm/s, so one outside that range may be further off."], "caution": "The crystal's structure or ground state is in some doubt; see the notes after the results.", "values": {"sites": {"Au": {"isomer_shift_mm_per_s": null, "quadrupole_splitting_mm_per_s": 0.86, "Vzz_1e21_V_per_m2": 7.83, "asymmetry": 0.43, "Vzz_axis": "at 12° to its shortest bond (to La)", "contact_hyperfine_field_T": null}}}, "structure": {"cell": {"a": 6.707, "b": 8.793, "c": 9.809, "alpha": 68.4, "beta": 77.91, "gamma": 81.22}, "sites": [["La", "1a", 0, 0, 0], ["La", "2i", 0.0488, 0.4275, 0.6967], ["La", "2i", 0.2163, 0.1732, 0.2371], ["La", "2i", 0.2531, 0.5976, 0.951], ["La", "2i", 0.2625, 0.9867, 0.6397], ["La", "2i", 0.4764, 0.3615, 0.4227], ["La", "2i", 0.4732, 0.7892, 0.1602], ["Au", "2i", 0.1264, 0.7793, 0.4446]], "relaxed_in": "r²SCAN", "starting_structure": "a calculated one from the Alexandria database"}, "ground_state": {"method": "r²SCAN", "program": "dft", "energy_above_hull_meV_per_atom": null, "magnetic_order": "antiferromagnetic"}, "notes_on_the_results": {"notes": ["The parameters are for atoms at rest. Velocities are for the γ ray of 77.3 keV. The splitting has the sign of eQVzz, for the ground level's tabulated quadrupole moment Q of +547 mb (Stone, IAEA, INDC(NDS)-0833, 2021).", "At Au the isomer shift comes out as +6.52 mm/s.", "At Au the calculation gives a contact hyperfine field of size 16.7 T.", "By Löwdin's projections in the DFT code, Au's d orbitals hold 9.56 electrons, and dxy + dx²−y² − (dxz + dyz)/2 − dz² is +0.01, with z along the axis of Vzz. These counts move charge from anions to cations, so they compare only between sites with like neighbours, and to about 0.03 electron. A positive imbalance makes Vzz more positive, but uneven p orbitals, which aren't counted, often outweigh it.", "The isomer shift is against a source in Pt, from the density at the nucleus by a straight line that is fitted to the measured shifts of 12 sites. It misses those by nearly a fifth of their range, so the shift isn't given as a value.", "The remaining notes are on the crystal's structure and ground state.", "DFT often gives a metal weak moments that the real one lacks, so this one's may not be real.", "We don't give the energy above the hull, which is in doubt."]}, "run_times": {"this_property": ["r²SCAN single point with electric field gradients, unfinished (15 atoms, 420 k-points, spin-polarised): 34 min on 60 vCPUs (Intel Xeon).", "r²SCAN single point with electric field gradients (15 atoms, 420 k-points, spin-polarised): 32 min on 60 vCPUs (Intel Xeon).", "r²SCAN single point with electric field gradients on a coarser k-mesh as a check (15 atoms, 180 k-points, spin-polarised): 11 min on 16 vCPUs (Intel Xeon).", "r²SCAN single point (15 atoms, 180 k-points, spin-polarised): 20 min on 16 vCPUs (AMD EPYC).", "r²SCAN single point (15 atoms, 180 k-points, spin-polarised): 29 min on 32 vCPUs (Intel Xeon).", "Together these used 90 vCPU-hours."]}}